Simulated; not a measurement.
{"formula": "Ni7Zn6Ge2", "space_group": "Fd-3m", "property": "plasma frequency and Fermi velocity", "method": {"name": "r²SCAN", "program": "The DFT code and BoltzTraP2 26.3.1", "known_error": "In our tests on 28 metals, its plasma frequencies missed the measured ones by 13% in the median and were mostly too high, most of all in the magnets Fe and FeSn, at 1.7 and 2.6 times the measured."}, "notes": ["BoltzTraP2 interpolated the bands from 2600 irreducible k-points. The sums over the Fermi surface are at 300 K, without spin–orbit coupling. The plasma frequency is Drude's, unscreened. All electrons are taken to have one mean free path λ, which isn't calculated. Correlations that make electrons heavier are left out."], "structure": {"origin_choice": 2, "cell": {"a": 11.364}, "sites": [["Ni", "8a", 0.125, 0.125, 0.125], ["Ni", "48f", 0.3754, 0.125, 0.125], ["Zn", "16c", 0, 0, 0], ["Zn", "32e", 0.2511, 0.2511, 0.2511], ["Ge", "16d", 0.5, 0.5, 0.5]], "relaxed_in": "r²SCAN", "starting_structure": "a calculated one from the Materials Project"}, "values": {"plasma_frequency_eV": 3.21, "rms_fermi_velocity_1e5_m_per_s": 3.35, "resistivity_times_mean_free_path_1e-16_ohm_m2": 17.7}, "ground_state": {"method": "r²SCAN", "program": "dft", "energy_above_hull_meV_per_atom": 22, "magnetic_order": "none"}, "notes_on_the_results": {"notes": ["On their own k-mesh, these sums have 0.43 states per eV and atom at the Fermi level."]}, "run_times": {"this_property": ["r²SCAN single point with band energies, 18 runs (30 atoms, 5×5×5 k-mesh): from 12 s (bands at 16 k-points) to 2.6 min (bands at 520 k-points) on 16 vCPUs (AMD EPYC), summing to 30 min.", "BoltzTraP2, band interpolation and Boltzmann transport, 7 runs (30 atoms, 10 bands): from 3 s (16 irreducible k-points) to 2.4 min (2,600 irreducible k-points) on 4 vCPUs (AMD EPYC), summing to 3.3 min.", "Together these used 8.2 vCPU-hours."]}}